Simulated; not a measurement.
{"formula": "MgCdSeS", "space_group": "P3m1", "property": "Seebeck coefficient against doping and temperature", "of": {"carriers": "holes"}, "method": {"name": "Boltzmann equation at a constant relaxation time, on r²SCAN's bands with spin–orbit coupling and without rVV10", "program": "The DFT code and BoltzTraP2 26.3.1", "known_error": "In our only tests with gaps over 1 eV in r²SCAN, on three oxides and TiCoSb, whose gaps reach 2.2 eV, it fell short of all 14 measured coefficients, typically by a third."}, "notes": ["BoltzTraP2 interpolated the bands from 84 k-points that symmetry leaves distinct, and misses further points near the edges by about 1 meV.", "Each mass is that of one parabolic band with as many holes and the same conductivity or Seebeck coefficient.", "While one sign of carrier conducts, the coefficient depends on how the relaxation time changes with energy, and not on its length. The second set of values has scattering in proportion to the density of states, which in doped crystals missed measurements by more, nearly always falling short, and sometimes had the wrong sign.", "Doping only moves the Fermi level in the static crystal's bands, which is crude at 10²¹ per cm³. Phonon drag and polarons are left out, and whether the crystal can be so doped or so heated isn't calculated.", "The remaining notes are on the crystal's structure and ground state.", "The gap in r²SCAN+rVV10 is typically 20 to 30% too narrow, by our tests."], "caution": "Some of these results are doubtful; see the notes after them.", "structure": {"cell": {"a": 4.158, "c": 6.79}, "sites": [["Mg", "1a", 0, 0, 0], ["Cd", "1b", "1/3", "2/3", 0.4708], ["Se", "1a", 0, 0, 0.6208], ["S", "1b", "1/3", "2/3", 0.0972]], "relaxed_in": "r²SCAN+rVV10", "starting_structure": "a calculated one from the Open Quantum Materials Database"}, "values": {"net_doping_per_cm3": [1e+18, 1e+19, 1e+20, 1e+21], "seebeck_coefficient_microvolt_per_K": {"300 K": [482, 289, 124, 50], "600 K": [593, 396, 211, 91], "900 K": [663, 466, 275, 125]}, "seebeck_coefficient_with_scattering_by_density_of_states_microvolt_per_K": {"300 K": [405, 214, 66, 22], "600 K": [515, 319, 140, 48], "900 K": [583, 386, 199, 74]}, "seebeck_coefficient_by_axis_microvolt_per_K": {"a": {"300 K": [483, 290, 125, 49], "600 K": [593, 396, 211, 91], "900 K": [663, 466, 275, 125]}, "c": {"300 K": [466, 272, 110, 53], "600 K": [590, 394, 216, 99], "900 K": [676, 479, 291, 147]}}, "conductivity_over_relaxation_time_1e18_per_ohm_m_s": {"300 K": [0.042, 0.41, 3.4, 21], "600 K": [0.031, 0.31, 2.8, 21], "900 K": [0.026, 0.26, 2.5, 21]}, "conductivity_over_relaxation_time_by_axis_1e18_per_ohm_m_s": {"a": {"300 K": [0.062, 0.6, 5.0, 31], "600 K": [0.046, 0.45, 4.1, 31], "900 K": [0.039, 0.38, 3.7, 31]}, "c": {"300 K": [0.0034, 0.033, 0.24, 1.8], "600 K": [0.0023, 0.023, 0.2, 1.8], "900 K": [0.002, 0.02, 0.19, 1.8]}}, "fermi_level_below_the_valence_band_top_eV": {"300 K": [-0.08, -0.02, 0.06, 0.26], "600 K": [-0.23, -0.11, 0.02, 0.25], "900 K": [-0.4, -0.22, -0.03, 0.23]}, "conductivity_mass_in_electron_masses": {"300 K": [0.67, 0.69, 0.83, 1.3], "600 K": [0.9, 0.91, 0.99, 1.3], "900 K": [1.1, 1.1, 1.1, 1.3]}, "seebeck_mass_in_electron_masses": {"300 K": [0.92, 0.93, 1.0, 1.7], "600 K": [1.1, 1.1, 1.1, 1.6], "900 K": [1.2, 1.2, 1.3, 1.6]}, "highest_power_factor_over_relaxation_time_1e10_W_per_m_K2_s": {"300 K": 5.3, "600 K": 18, "900 K": 33}, "doping_at_that_power_factor_per_cm3": {"300 K": 7e+19, "600 K": 1e+21, "900 K": 1e+21}, "seebeck_coefficient_at_that_power_factor_microvolt_per_K": {"300 K": 146, "600 K": 91, "900 K": 125}, "with_a_coefficient_of_at_least_100_microvolt_per_K": {"highest_power_factor_over_relaxation_time_1e10_W_per_m_K2_s": {"600 K": 17}, "doping_at_that_power_factor_per_cm3": {"600 K": 8e+20}, "seebeck_coefficient_at_that_power_factor_microvolt_per_K": {"600 K": 100}}, "gap_of_these_bands_eV": 1.89}, "ground_state": {"method": "r²SCAN+rVV10", "program": "dft", "energy_above_hull_meV_per_atom": 64, "magnetic_order": "none"}, "notes_on_the_results": {"notes": ["The bands have a gap of 1.89 eV, against a gap of 2.00 eV without spin–orbit coupling.", "Within 0.3 eV of their top, the valence bands have maxima at Γ (one valley) and at Γ (one valley, 0.20 eV lower).", "The values without an axis are for grains of all orientations side by side. It can conduct under 5% as well along c as it does at best, so the coefficient there is of little use.", "The highest power factor is sought among the dopings of 10¹⁷ to 10²¹ per cm³ that give the coefficient the carriers' own sign, and leave the Fermi level within 0.5 eV of the gap. At 600 and 900 K it is still rising at one of those limits. At 600 K its coefficient is under 100 μV/K in size, so the carriers' own conduction of heat would leave a poor thermoelectric."]}, "run_times": {"this_property": ["r²SCAN single point, 2 runs (4 atoms): 6 s (144 k-points) and 9 s (450 k-points) on 4 vCPUs (AMD EPYC).", "r²SCAN single point with band energies, 2 runs (4 atoms, 144 k-points): 6 s (bands at 82 k-points) and 6 s (bands at 4 k-points) on 4 vCPUs (AMD EPYC).", "r²SCAN+SOC single point with band energies, 3 runs (4 atoms, 144 k-points): from 12 s (bands at 18 k-points) to 19 s (bands at 56 k-points) on 4 vCPUs (AMD EPYC), summing to 44 s.", "BoltzTraP2, band interpolation and Boltzmann transport (4 atoms, 8 bands, 84 irreducible k-points): 9 s on 4 vCPUs (AMD EPYC).", "BoltzTraP2, band interpolation and search for valleys (4 atoms, 8 bands, 84 irreducible k-points): 4 s on 4 vCPUs (AMD EPYC).", "Together these used 5.6 vCPU-minutes."]}}